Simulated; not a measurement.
{"property": "capture of carriers at a defect's level", "host": "crystalline InGaZnO₄, with Ga and Zn ordered in rows", "formula": "InGaZnO4", "space_group": "P2/m", "defect": "Sn on a site of Ga next to an interstitial H", "symbol": "Sn_Ga–H_i", "level": "(+1/0)", "method": "Every value is calculated by DFT, and not measured, in our plane-wave PAW DFT code. Each is under its method's name: the screened hybrid HSE06; DD-r²SCAN, which is r²SCAN with a share of 1/ε∞ = 0.247 of unscreened exact exchange; the middle-range hybrid HISS; or plain r²SCAN, whose gap is too narrow. The cell has 168 sites, on r²SCAN's lattice, with one mean-value k-point and smooth cutoffs centred on 510 eV (HSE06 and HISS) and 540 eV (DD-r²SCAN and r²SCAN). Each charge's start came from a search of many sites, shapes and spins in r²SCAN and HSE06, on an earlier build. HSE06 relaxed those starts. To find two states that a downhill path joins, one charge's structure is then given the other charge and relaxed. Each method relaxed both states at those spins, and followed each along the line through the minima, with closed shells kept unpolarised. Lower electronic states were searched for at both minima's structures, and not at the other points. The points take a looser SCF tolerance than the default, which moved a test's energy by under 0.2 meV. Where the carrier leaves its orbital on the defect, the difference of the two curves is extended as a straight line. Levels have Kumagai and Oba's correction (Phys. Rev. B 89, 195205), and count from that method's own band edges. The ions beyond the cell are added, as a second vibration that a point charge displaces, to the relaxation energies, Huang–Rhys factors, light, barriers and cross-sections. Cross-sections follow Alkauskas, Yan and Van de Walle (Phys. Rev. B 90, 075202), on each method's anharmonic curves. All take HSE06's electron–phonon coupling with the bands within 26 meV of the edge, uncorrected for the cell's charge, and a point charge's Sommerfeld factor at HSE06's harmonic mean mass. That analysis is by our own code. There is no spin–orbit coupling, dispersion term, vibrational entropy or narrowing of the gap by vibrations.", "lab_check": {"result": "This kind missed most of the marks that were set before it was compared with measurements. Only its levels passed. The figures are HSE06's, mostly for Si, Ge and GaN, and no gate oxide or silicon nitride was checked.", "levels": "Passed in HSE06 and DD-r²SCAN, and missed in the other two. 55 of 57 were found, and missed by 0.13 eV on average (10% of the gap), and by up to 0.67. DD-r²SCAN's missed by 0.13, HISS's by 0.18 and r²SCAN's by 0.28. Differences within a host missed by 0.14 eV, which is 90% of their mean size, though those over 0.2 eV had the right sign in 93% of pairs. The only three in oxides (Ga₂O₃ and ZnO) were all about 0.4 eV too shallow (34 to 71% of their depth). HSE06's gaps of GaN and AlN are 8% too narrow, and the other hybrids' 5 to 16% too wide. Oxides' gaps may be further off.", "relaxation_energies": "Missed. 20 were too large by 0.17 eV on average (53% of the measured mean), as an offset and not a factor, and the other hybrids' were larger still. In GaN about 0.07 eV of that comes from how the measured ones are defined. Changes within a host were good to 28%, and those over 0.1 eV had the right sign in 96% of pairs. Ten phonon energies were 37% too low, largely as they leave out the ions beyond the cell.", "light": "Missed. All 16 energies were too low, by 0.45 eV on average (17%; DD-r²SCAN's missed by 12% and HISS's by 11%) and by up to 1.3 in ZnO, though changes over 0.2 eV within a host all had the right sign. Ten widths in GaN were within 11% on average, but their order was unreliable.", "cross_sections": "Missed badly. 30 of 44 got a value. The 16 that release under three times their relaxation energy were off by a median factor of 10, and by up to 10⁵. The other 14 were off by a median factor of about 6,000, and by up to 10¹⁰ or more, nearly all too low, as were all 7 at attractive centres.", "barriers": "Missed. The cross-sections' own had a value for only 11, which missed by 0.02 eV on average, or as much as their size. Of the 16 classical barriers on the curves, 8 were under 0.1 eV, and the rest were 0.12 to 2.3 eV. So a high barrier or a small cross-section here doesn't show that the real capture is slow."}, "known_error": "A random sample, of 69 levels of 25 defects, was repeated in HSE06 in a cell about twice as large, at one k-point. In gaps over 2 eV the levels moved by 0.3% of the gap on average, the relaxation energies by 1.5% of their mean and the barriers by 5% of theirs. In narrower gaps those were 1.3%, 7% and 27%, the last mostly in a few cases. Cross-sections typically moved under twofold, but at worst by over 10⁵ (in Ge). By the later, fuller set of those repeats, about one in nine distances between the minima, and one in seven Huang–Rhys factors, moved by 10% or more. Searching 26 crossings in all coordinates changed their barriers by about 20% of their mean, and lowered 5 by over 0.1 eV. In a small cell, VASP's HSE06 repeated 172 sums of the two relaxation energies to 0.3% of their mean in the wider gaps, and to 0.5% in the narrower. In one more it ended in another electronic state, and was 55% higher. A barrier that rests on an extended curve is rough. Searching 61 defects again, with three times the random moves, found a lower state at 7 of their 183 stable charges (4%).", "definitions": "Q is the mass-weighted distance along the straight line from the higher charge's minimum (x = 0) to the lower's (x = 1). A charge's relaxation energy is its energy at the other's structure above its own minimum. Its phonon energy is from the cell's curvature along Q about that minimum, and its Huang–Rhys factor counts the phonons in its relaxation. A barrier on the curves is the least classical energy at which the two states meet, with the carrier at its band's edge. Tunnelling or a crossing off the line can make a real activation energy far lower, and a repulsive centre's field adds to it. Marcus's is (released − λ)²/4λ, for the mean relaxation energy λ, where the two are within twofold. A capture is inverted if it releases more than the final charge's relaxation energy. Light's energies are vertical ones, between the level and that band's edge. They're given where they lie in the gap and both charges keep the carrier on the defect, and don't show that it glows. A width is at half height, for a Gaussian. It takes one vibration along the line for all those in the cell, and so is narrower than they would give wherever soft and stiff ones both take part. A cross-section is for direct capture by many phonons alone, into one final structure, and is the coefficient over √(3kT/m), with the density-of-states mass. It leaves out capture through excited or hydrogen-like states, other vibrations, Auger capture and light, so a real one can be far larger. The carrier is taken to be in its band, though many oxides trap holes by themselves. A host's atom between the sites, with an empty site beside it, has sometimes just swung aside by about 1 Å, with its bonds whole. A small v is a vacancy.", "notes_with_values_in_HSE06_unless_they_name_another_method": ["Some of these results are doubtful; see the notes after them."], "band_gap_eV": {"HSE06": 3.02, "DD-r²SCAN": 4.08, "HISS": 4.04, "r²SCAN": 1.79}, "level_above_valence_band_eV": {"HSE06": 2.61, "DD-r²SCAN": 3.13, "HISS": 3.15}, "distance_between_the_minima_u½Å": {"HSE06": 7.52, "DD-r²SCAN": 5.65, "HISS": 5.48}, "longest_move_of_an_atom_Å": {"HSE06": 1.25, "DD-r²SCAN": 0.97, "HISS": 0.93}, "part_of_each_relaxation_energy_from_ions_beyond_the_cell_eV": 0.26, "states": [{"charge": 1, "net_spin_μB": 1, "structure_in_HSE06": "One Sn lies on a 5-fold site of Ga, with 5 O at 1.97 to 2.11 Å and 1 H at 2.51 Å. One H lies between the sites, with 1 O at 0.99 Å. Those two atoms are 2.51 Å apart.", "relaxation_energy_eV": {"HSE06": 1.5, "DD-r²SCAN": 1.45, "HISS": 1.55}, "phonon_energy_meV": {"HSE06": 27, "DD-r²SCAN": 21, "HISS": 22}, "Huang_Rhys_factor": {"HSE06": 49.0, "DD-r²SCAN": 61.0, "HISS": 63.0}}, {"charge": 0, "net_spin_μB": 0, "structure_in_HSE06": "One O lies between the sites, with 1 H at 0.97 Å, 1 Ga at 1.85 Å and 2 Zn at 1.95 to 2.32 Å. One Sn lies on a 5-fold site of Ga, with 4 O at 2.08 to 2.35 Å. One H lies between the sites, with 1 O at 0.97 Å. A 4-fold site of O is empty, 1.44 Å from the O, 1.63 Å from the Sn and 1.87 Å from the H.", "relaxation_is_a_rough_one_from_an_extended_curve_in": "HSE06, DD-r²SCAN and HISS", "relaxation_energy_eV": {"HSE06": 1.83, "DD-r²SCAN": 1.26, "HISS": 1.37}, "phonon_energy_meV": {"HSE06": 27, "DD-r²SCAN": 27, "HISS": 26}, "Huang_Rhys_factor": {"HSE06": 61.0, "DD-r²SCAN": 41.0, "HISS": 46.0}}], "electron_capture": {"reaction": "Sn_Ga–H_i(+1) + e⁻ → Sn_Ga–H_i(0)", "centre": "attractive", "energy_released_eV": {"HSE06": 0.41, "DD-r²SCAN": 0.95, "HISS": 0.89}, "barrier_on_the_curves_eV": {"DD-r²SCAN": 0.04, "HISS": 0.07}, "Marcus's_barrier_eV": {"HSE06": 0.24, "DD-r²SCAN": 0.03, "HISS": 0.05}, "absorbed_light_that_frees_the_carrier_eV": {"HSE06": 1.9, "DD-r²SCAN": 2.4, "HISS": 2.44}, "doubts_on_the_cross_section": "An attractive centre often captures much faster through its hydrogen-like states.", "direct_multiphonon_cross_section_at_300_K_cm²": {"HSE06": 1.1e-16}, "in_HSE06": {"coupling_eV_per_u½Å": 0.13, "coupling_taken_at": "Sn_Ga–H_i(0)", "Sommerfeld_factor_at_300_K": 6.9, "coefficient_at_300_K_cm³_per_s": 2.5e-09, "cross_section_cm²": {"150 K": 4.7e-20, "450 K": 1.5e-15}, "its_activation_energy_near_300_K_eV": 0.21}}, "hole_capture": {"reaction": "Sn_Ga–H_i(0) + h⁺ → Sn_Ga–H_i(+1)", "centre": "neutral", "energy_released_eV": {"HSE06": 2.61, "DD-r²SCAN": 3.13, "HISS": 3.15}, "Marcus's_barrier_eV": {"HSE06": 0.13, "DD-r²SCAN": 0.58, "HISS": 0.49}, "emitted_light_eV": {"HSE06": 1.11, "DD-r²SCAN": 1.68, "HISS": 1.61}, "its_width_at_0_K_eV": {"HSE06": 0.42, "DD-r²SCAN": 0.42, "HISS": 0.44}, "doubts_on_the_cross_section": "In HSE06 the curves cross close to the minimum at which the coupling was taken, where a coupling that is linear in the move vanishes, so the cross-section may be off tenfold or more, mostly by being too small.", "direct_multiphonon_cross_section_at_300_K_cm²": {"HSE06": 9.2e-21}, "in_HSE06": {"coupling_eV_per_u½Å": 0.011, "coupling_taken_at": "Sn_Ga–H_i(0)", "Sommerfeld_factor_at_300_K": 1.0, "coefficient_at_300_K_cm³_per_s": 7.5e-14, "cross_section_cm²": {"150 K": 1.7e-21, "450 K": 4.5e-20}, "its_activation_energy_near_300_K_eV": 0.09}}, "agreement_between_methods": {"the_level_lies": {"in the gap's upper half": "HSE06, DD-r²SCAN and HISS"}, "the_lower_barrier_on_the_curves_is": {"the electron's": "HSE06, DD-r²SCAN and HISS"}, "the_electron's_capture_is": {"not inverted": "HSE06, DD-r²SCAN and HISS"}, "the_hole's_capture_is": {"inverted": "HSE06, DD-r²SCAN and HISS"}, "range_of_λ_among_the_hybrids_as_percent_of_its_mean": 20}, "atoms_in_HSE06": {"orbital_that_takes_the_carrier": "By Löwdin's projections at x = 0.5 and one k-point, which can make like atoms differ, it has 34% on Sn1 (mostly s), 7% on O1 (mostly p), 7% on O5 (mostly p) and 6% on O6 (mostly p), and 9% on the half of the atoms that is furthest from the defect.", "bonds_and_near_distances_that_change_most_Å_from_+1_to_0": ["Zn2–O1 3.717 → 2.323", "O1–Sn1 2.110 → 3.027", "Zn1–O1 2.202 → 1.951", "O6–Sn1 2.112 → 2.348", "Ga2–O8 2.179 → 2.356", "O1–Ga1 1.987 → 1.851"], "columns": "atom | place at x = 0, in Å from the defect's middle | move to x = 1, in Å | moments at x = 0 and 1, in μB | Bader charges likewise", "nearest_atoms": ["Sn1 | 0.14 1.16 -0.46 | -0.08 -0.33 -0.02 | 0.10 0.00 | 2.40 1.48", "H1 | -0.14 -1.16 0.46 | 0.20 -1.03 0.08 | 0.00 0.00 | 0.62 0.59", "O1 | 0.17 -0.95 -0.46 | -0.01 -1.25 0.04 | 0.03 0.00 | -1.32 -1.29", "O2 | -1.40 -1.73 1.51 | -0.08 -0.01 0.07 | 0.01 0.00 | -1.33 -1.32", "O3 | 1.85 2.09 -0.77 | -0.12 -0.05 -0.04 | 0.02 0.00 | -1.31 -1.33", "O5 | 0.14 1.06 1.55 | 0.00 0.05 0.09 | 0.02 0.00 | -1.32 -1.33", "Zn1 | -1.79 -1.94 -0.49 | 0.03 0.08 0.00 | 0.01 0.00 | 1.33 1.33", "O6 | 0.19 1.04 -2.57 | -0.02 0.05 -0.24 | 0.02 0.00 | -1.33 -1.35", "Ga1 | 1.93 -1.87 -0.44 | 0.06 -0.08 -0.05 | 0.01 0.00 | 1.98 1.97", "In1 | 0.16 -0.84 2.83 | -0.01 0.04 -0.11 | 0.02 0.00 | 1.95 1.96", "Zn2 | 0.13 -4.67 -0.41 | 0.00 0.15 -0.05 | 0.01 0.00 | 1.36 1.39", "Ga2 | 3.48 -4.66 -0.47 | 0.10 -0.05 0.06 | 0.00 0.00 | 1.99 1.98"]}, "curves_in_HSE06": {"columns": "x | Q in u½Å | the cell's energy in eV above its own minimum, of Sn_Ga–H_i(+1) | of Sn_Ga–H_i(0). Brackets mark a point that the curve leaves out, as one charge's electrons are changing their state there or before it, and a dash one that wasn't obtained.", "points": ["-0.46 | -3.46 | 2.654 | (3.530)", "-0.38 | -2.87 | 1.594 | (2.469)", "-0.24 | -1.81 | 0.483 | (1.348)", "0.00 | 0.00 | 0.000 | (0.811)", "0.10 | 0.75 | 0.029 | (0.808)", "0.20 | 1.50 | 0.070 | (0.818)", "0.30 | 2.26 | 0.104 | (0.795)", "0.40 | 3.01 | 0.153 | (0.720)", "0.50 | 3.76 | 0.235 | 0.598", "0.60 | 4.51 | 0.355 | 0.446", "0.70 | 5.26 | 0.513 | 0.288", "0.80 | 6.01 | 0.709 | 0.145", "0.90 | 6.77 | 0.946 | 0.041", "1.00 | 7.52 | 1.236 | 0.000", "1.19 | 8.95 | 2.024 | 0.220", "1.30 | 9.79 | 2.735 | 0.662", "1.41 | 10.59 | (3.721) | 1.484", "1.50 | 11.27 | (4.949) | 2.706"]}, "host_crystal": {"primitive_cell_Å": ["6.6346 0.0248 0.0275", "-1.6479 2.8543 0.0000", "1.6985 0.9806 8.6074"], "supercell_matrix": [[-2, -3, 1], [0, 3, -1], [-1, -3, -1]], "nearest_image_Å": 13.2, "means_over_directions_in_r²SCAN": {"optical_permittivity": 4.05, "static_permittivity": 11.9, "mean_longitudinal_optical_phonon_meV": 70}, "masses_of_one_band_and_valley_in_HSE06": {"electron": {"density_of_states": 0.25, "harmonic_mean": 0.25}, "hole": {"density_of_states": 2.1, "harmonic_mean": 1.7}}}, "notes_on_the_results": {"notes_with_values_in_HSE06_unless_they_name_another_method": ["Sn_Ga–H_i(+1) is never the lowest charge (a negative U), by at least 0.64 eV: +2 and 0 are equal at 2.87 eV from the valence band's edge.", "This Sn_Ga–H_i(0) lies 0.38 eV above the lowest that was found at that charge, and so is metastable. The level between the two charges' lowest states is at 2.23 eV from the valence band's edge.", "In the search for starts this pair at +1 and 0 lay above its separated parts at every Fermi level, so there it isn't bound, and would last only while they can't move.", "In HSE06, DD-r²SCAN and HISS an atom moves by over 0.6 Å, so one straight vibration describes the change only roughly.", "In DD-r²SCAN and HISS an atom ended over 0.25 Å from its start, so the values are for another structure than HSE06's.", "In r²SCAN a carrier spread over the cell on relaxing, so there are no values."]}, "run_times": ["HSE06 relaxation and search for lower electronic states in our DFT code, 4 runs (169 atoms): 24 to 32 s each on one H100.", "HSE06 in our DFT code: both charges' relaxations, the points of both curves, and the searches for lower electronic states (169 atoms): 259 s on one H100.", "HSE06 relaxation of the perfect supercell, and band edges in the primitive cell, in our DFT code (168 atoms): 20 s on one H200.", "HSE06 electron–phonon couplings with the band edges in our DFT code (169 atoms): 72 s on one H100.", "DD-r²SCAN in our DFT code: both charges' relaxations, the points of both curves, and the searches for lower electronic states (169 atoms): 364 s on one H100.", "DD-r²SCAN relaxation of the perfect supercell, and band edges in the primitive cell, in our DFT code (168 atoms): 27 s on one H200.", "HISS in our DFT code: both charges' relaxations, the points of both curves, and the searches for lower electronic states (169 atoms): 347 s on one H100.", "HISS relaxation of the perfect supercell, and band edges in the primitive cell, in our DFT code (168 atoms): 41 s on one H200.", "r²SCAN in our DFT code: both charges' relaxations, the points of both curves, and the searches for lower electronic states (169 atoms): 1,570 s on 32 vCPUs (AMD EPYC 9755).", "r²SCAN relaxation of the perfect supercell, and band edges in the primitive cell, in our DFT code (168 atoms): 18 s on 32 vCPUs (AMD EPYC)."]}